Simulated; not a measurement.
{"material": "amorphous B₅₈Si₃₂P₁₀ oxide", "family": "silicate glasses and oxynitrides", "design": {"base": "B", "second": "Si", "second_percent": 32, "third": "P", "third_percent": 10, "fourth": null, "fourth_percent": 0, "nitrogen": 0}, "nominal_atomic_percent": {"B": 21.01, "O": 63.77, "P": 3.62, "Si": 11.59}, "method": "The learned potential PET-MAD-S 1.6 cooled 6 melts of about 99 atoms (starting temperature 4100 to 4400 K) at 110 to 120 K/ps, with its pressure corrected to DFT's, to 45% of their starting temperature, and then to 300 K in a few ps. r²SCAN+rVV10 then relaxed each glass's atoms and volume at 0 K. Springs kept the hot anions from pairing. So fast a quench leaves more disorder than a real glass has, and the composition may really crystallise or unmix. VASP then calculated the cells in r²SCAN+rVV10 at one k-point, without spin. A cell counts as relaxed if no force is over 0.15 eV/Å. A learned potential proposes how the ions follow a strain or a field, and directions in which it slides are pinned. That can leave one cell's modulus a fifth too high. The moduli are Voigt's averages, an upper bound. Neighbours are counted within 1.32 times the cation's usual distance to its three nearest anions, and their means are over the cations. The mean bond length averages each kind of bond's median. The formation energy is from the elements' crystals and molecules, whose runs had their own cutoff and k-meshes, with no correction. The electrons' responses are plain r²SCAN's. The spectrum is of independent electrons on a finer mesh, with the empty bands raised by HSE06's shift. Tauc's line is fitted where α is 30,000 to 200,000 per cm, and no gap is given where it ends well below the cells' lowest transitions. The index is at 633 nm, from ε∞ in a finite field, with that spectrum's dispersion.", "check_against_measurements": {"summary": "Against measurements on dense films and bulk glasses of oxides and oxynitrides, this method's mean error, and its root-mean-square error in a change, were: density 1% low and 5% (45 cases); Young's modulus 18% low and 21% (29 cases); index 1% high and 3% (34 cases); dielectric constant κ 3% low and 37% (76 cases); Tauc gap 13% low and 23% (31 cases, and 1 with no value). Over amorphous materials of all sorts, they were 1% high and 2% for 50 bond lengths, and 1% high and 13% for 53 coordination numbers. No formation energy or thermal conductivity was compared.", "properties": {"density": {"bar": "met", "least_change_taken_as_resolved": "12%"}, "Young's modulus": {"bar": "missed, with an error in a change of 21% (23% among films), against a bar of 11% and 64% for predicting no change", "least_change_taken_as_resolved": "26%"}, "refractive index": {"bar": "missed, with an error in a change of 4.1% among films, against a bar of 3.5% and 19% for predicting no change", "least_change_taken_as_resolved": "7%"}, "dielectric constant κ": {"bar": "missed, with an error in a change of 37% (45% among films), against a bar of 15% and 90% for predicting no change", "least_change_taken_as_resolved": "57%"}, "Tauc gap": {"bar": "missed, with an error in a change of 23%, against a bar of 9% and 39% for predicting no change", "least_change_taken_as_resolved": "26%"}, "mean bond length": {"bar": "missed, with an error in a change of 2.7% among films, against a bar of 2% and 22% for predicting no change", "least_change_taken_as_resolved": "4%"}, "mean coordination number": {"bar": "missed, with an error in a change of 13% (15% among films), against a bar of 10% and 69% for predicting no change", "least_change_taken_as_resolved": "17%"}}}, "density_g_per_cm3": {"mean": 2.11, "standard_error": 0.031, "cells": 6}, "youngs_modulus_gpa": {"mean": 37.784, "standard_error": 2.826, "cells": 6}, "refractive_index": {"mean": 1.482, "standard_error": 0.009, "cells": 4}, "static_dielectric_constant": {"mean": 3.785, "standard_error": 0.087, "cells": 4}, "tauc_gap_ev": {"mean": 7.767, "standard_error": 0.233, "cells": 4}, "mean_coordination": {"mean": 3.451, "standard_error": 0.013, "cells": 6}, "mean_bond_length_angstrom": {"mean": 1.48, "standard_error": 0.002, "cells": 6}, "formation_energy_ev_per_atom": {"mean": -2.645, "standard_error": 0.01, "cells": 6}, "reuss_lower_bound_on_youngs_modulus_gpa": 28.775, "neighbours": {"B": {"O": {"number": 3.056, "median_distance_angstrom": 1.367}}, "O": {"B": {"number": 1.011, "median_distance_angstrom": 1.367}, "P": {"number": 0.222, "median_distance_angstrom": 1.549}, "Si": {"number": 0.73, "median_distance_angstrom": 1.617}}, "P": {"O": {"number": 4.0, "median_distance_angstrom": 1.549}}, "Si": {"O": {"number": 4.0, "median_distance_angstrom": 1.617}}}, "spectrum": {"note": "Near and below the gap it includes the defect states that so fast a quench leaves.", "photon_energy_ev": [6.8, 7.3, 7.8, 8.3, 8.8, 9.3, 9.8, 10.3, 10.8], "epsilon_2": [0.0, 0.004, 0.023, 0.13, 0.333, 0.808, 1.295, 1.607, 1.748]}, "notes_on_the_results": {"remarks": ["HSE06's highest filled and lowest empty levels at Γ, which may be a defect's, lie 7.21, 7.40, 6.80, 7.24 eV apart in the cells. It puts the six levels on each side of the gap 1.12 eV further apart, on average, than r²SCAN does.", "Tauc's line is fitted to the cells' mean r²SCAN spectrum of independent electrons, raised by that much, where α is 30,000 to 200,000 cm⁻¹. α first reaches 10,000 cm⁻¹ at 8.00 eV and 100,000 cm⁻¹ at 8.90 eV.", "The cells' own indices are 1.458, 1.497, 1.496, 1.476, and those cells' mean density is 2.112 g/cm³."]}, "run_times": ["melt and quench on the learned potential PET-MAD-S 1.6 (with VASP's single points, to correct its pressure), 6 runs (97 to 102 atoms): 6,607 to 7,105 s each on 4 vCPUs (AMD EPYC).", "r²SCAN+rVV10 relaxation in VASP, 6 runs (97 to 102 atoms): 278 to 677 s each on 16 vCPUs (AMD EPYC, Intel Xeon).", "r²SCAN response to a field in VASP, 4 runs (97 to 99 atoms): 1,355 to 3,193 s each on 16 vCPUs (AMD EPYC).", "r²SCAN+rVV10 force constants in VASP, 4 runs (97 to 99 atoms): 450 to 1,608 s each on 16 vCPUs (AMD EPYC, Intel Xeon).", "r²SCAN+rVV10 elastic constants in VASP, 6 runs (97 to 102 atoms): 678 to 1,790 s each on 16 vCPUs (AMD EPYC, Intel Xeon).", "HSE06 levels in VASP, 4 runs (97 to 99 atoms): 92 to 203 s each on 16 vCPUs (AMD EPYC, Intel Xeon).", "r²SCAN optical spectrum in VASP, 4 runs (97 to 99 atoms): 551 to 809 s each on 16 vCPUs (AMD EPYC).", "r²SCAN response to a field in VASP (again, by damped steps, as the Born charges had missed their sum rule), 2 runs (97 to 99 atoms): 1,861 to 2,899 s each on 16 vCPUs (AMD EPYC)."]}